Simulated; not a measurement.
{"formula": "Os", "space_group": "P6_3/mmc", "property": "the elastic constants, and the bulk, shear and Young's moduli", "method": {"name": "small strains, starting from the crystal as relaxed in BEEF-vdW", "program": "VASP 6.6.1", "run_in": "BEEF-vdW", "as_run": ["VASP strained the relaxed crystal, in BEEF-vdW."], "in_general": "The cell is strained slightly along each independent direction, its atoms are relaxed, and the elastic constants are read from the stresses, in the ground state's own method and magnetic order. The moduli are Hill's means for a dense polycrystal at 0 K. They say how a perfect crystal gives at first, and nothing of when it yields or breaks. Our DFT code, VASP or ABINIT gives the forces and stresses, and our own scripts fit the constants to them. Outside our DFT code they also relax the atoms, and they correct VASP's stress for its cutoff."}, "notes": ["VASP strained the relaxed crystal, in BEEF-vdW."], "values": {"bulk_modulus_in_GPa": 386, "shear_modulus_in_GPa": 257, "Young's_modulus_in_GPa": 631}, "structure": {"cell": {"a": 2.758, "c": 4.355}, "sites": [["Os", "2c", "1/3", "2/3", 0.25]], "relaxed_in": "BEEF-vdW", "starting_structure": "a measured one from the Crystallography Open Database"}, "notes_on_the_results": {"notes": ["Elastic constants in GPa (atoms relaxed under strains of about 2%, x along a and y in the plane of a and b): C₁₁ = 716, C₁₂ = 212, C₁₃ = 204, C₃₃ = 803, C₄₄ = 249.", "A polycrystal, by Hill's mean: bulk modulus 386 GPa, shear modulus 257 GPa, Young's modulus 631 GPa, Poisson's ratio 0.23."]}, "run_times": {"this_calculation": ["The learned potential PET-OMat, finite-difference Hessian to precondition DFT's relaxation, 4 runs (2 atoms): 1 to 9 s each on 4 vCPUs (AMD EPYC), summing to 20 s.", "VASP, BEEF-vdW relaxation in a fixed cell for the elastic constants, 4 runs (2 atoms, 17,100 k-points): from 68 s (1 step) to 9.8 min (2 steps) on 16 vCPUs, summing to 20 min.", "Together these used 5.2 vCPU-hours."]}}